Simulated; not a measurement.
{"material": "amorphous Sc₀.₇Si₀.₃O₁.₆₅ on InGaAs₂", "family": "amorphous insulators on silicon, germanium and other cubic channels", "design": {"channel": "InGaAs2", "host": "Sc", "guest": "Si", "share": 0.3, "nitrogen": 0}, "what": "one periodic stack of amorphous Sc₀.₇Si₀.₃O₁.₆₅ and InGaAs₂(001), with two interfaces", "formula": "Ga24In24Sc40As40O106Si17", "method": "A stack is periodic, with two abrupt interfaces on InGaAs₂(001), and has no native oxide, interlayer, hydrogen or fixed charge. Both of the channel's faces end in Ga and In. The insulator has just enough extra anions to take the electrons of the faces' cut bonds. The channel is an unstrained, ordered cell of eight atoms, and not a random alloy. The insulator was melted and quenched between the faces by the learned potential PET-MAD, with every mass set to 25 u, under restraints that keep the channel whole, its back bonds free of anions, the anions apart and the film unpolarised. Then r²SCAN relaxed it for up to about eight steps at one k-point, with the channel's inner planes held, and lined up the two sides by the potentials at their atoms. The insulator's edges are medians over 6 cells of the glass alone, which PET-MAD quenched and r²SCAN relaxed. They are from PBE0 with 1/ε∞ of exact exchange, in one snapshot of PET-MAD's zero-point and 300 K vibrations. The channel's edges are HSE06's at r²SCAN's lattice, with the valence edge raised as spin–orbit coupling raises r²SCAN's. The code is our DFT code, but for the channel's lattice and spin–orbit shift and the glass's ε∞, which are VASP's.", "check_against_measurements": {"summary": "This method failed its check, against internal photoemission from one group on 12 channels and photoemission from seven groups on silicon. Between channels, a change in the insulator's conduction edge over the channel's valence edge was 0.68 eV off (root mean square), where 0.5 was allowed and predicting no change gives 0.70. A change of insulator was 0.69 eV off for electrons, against 0.64, and 0.87 for holes, against 0.92. Without silica, both were about twice as far off as predicting no change. Against internal photoemission, the conduction edges of insulators other than silica lay 0.5 eV too low on silicon, on average, and 0.5 eV too high on germanium. Barriers for holes were 0.7 eV too high on average, and Al₂O₃'s and HfO₂'s on silicon 0.9 to 2.3 eV too high. Nine of the alloy channels weren't compared, SiGe among them. The channel's gap, which the barrier for electrons subtracts, is unchecked, as are the density, the permittivity and the bonds.", "properties": {}}, "caveats": ["The potential feels no long-range field, and it sets where the ions near the interface end up, and so the interface's dipole. Melting eight pairs again in r²SCAN moved their mean barriers by up to 0.7 eV, and the standard errors leave that out.", "A stack has a gap if r²SCAN gives it over 0.3 eV at its one k-point. The others are averaged in, and the mean is unsound if they are the majority.", "By our own rule, a cell is partly crystallised if its cations' strongest Bragg peak is over half a perfect crystal's. Glassy ones have 0.15 to 0.4 of it, and some lie between.", "The hybrid's gaps of these glasses can miss those of real films by about 2 eV either way. Silica's is 9.9 eV against a measured 8.9 (Afanas'ev and Stesmans, 2000)."], "this_stack": {"electron_barrier_ev": 4.155, "hole_barrier_ev": 2.164, "r2scan_gap_at_one_k_point_ev": 1.267}, "mean_of_all_stacks": {"electron_barrier_ev": 3.432, "hole_barrier_ev": 2.887, "percent_with_a_gap": 100.0}, "partly_crystallised": false, "strongest_bragg_peak_of_the_cations": 0.168, "mean_atom_of_the_channel_faces": {"bonds_to_insulator_anions": 2.0, "bonds_to_insulator_cations": 0.312, "bonds_along_the_face": 0.0, "share_with_under_four_bonds": 0.125}, "largest_force_left_ev_angstrom": 0.699, "quench_ps": 13.8, "structure_from_learned_potential": {"lattice_angstrom": [[11.782, 0.0, 0.0], [0.0, 11.782, 0.0], [0.0, 0.0, 33.857]], "sites_fractional": [["Ga", 0.9824, 0.9655, 0.4319], ["In", 0.2682, 0.2409, 0.4306], ["Ga", 0.0343, 0.4838, 0.4315], ["In", 0.2016, 0.7075, 0.4415], ["Ga", 0.5458, 0.0068, 0.443], ["In", 0.7483, 0.2686, 0.4486], ["Ga", 0.4676, 0.5031, 0.4323], ["In", 0.7698, 0.7336, 0.4393], ["As", 0.124, 0.3533, 0.3867], ["As", 0.4084, 0.1113, 0.3949], ["As", 0.1187, 0.8656, 0.3918], ["As", 0.3711, 0.6421, 0.3916], ["As", 0.6177, 0.3846, 0.3979], ["As", 0.8778, 0.1316, 0.3965], ["As", 0.625, 0.8613, 0.3968], ["As", 0.9061, 0.6212, 0.3923], ["Ga", 0.9916, 0.2424, 0.3478], ["In", 0.2552, 0.0012, 0.3497], ["Ga", 0.9996, 0.7513, 0.3464], ["In", 0.2506, 0.4999, 0.3478], ["Ga", 0.505, 0.2531, 0.3504], ["In", 0.7496, 0.0007, 0.3509], ["Ga", 0.5005, 0.7562, 0.3491], ["In", 0.7552, 0.5026, 0.3505], ["As", 0.1151, 0.125, 0.3045], ["As", 0.385, 0.375, 0.3045], ["As", 0.1151, 0.625, 0.3045], ["As", 0.385, 0.875, 0.3045], ["As", 0.6151, 0.125, 0.3045], ["As", 0.885, 0.375, 0.3045], ["As", 0.6151, 0.625, 0.3045], ["As", 0.885, 0.875, 0.3045], ["Ga", 0.0, 0.0, 0.261], ["In", 0.25, 0.25, 0.261], ["Ga", 0.0, 0.5, 0.261], ["In", 0.25, 0.75, 0.261], ["Ga", 0.5, 0.0, 0.261], ["In", 0.75, 0.25, 0.261], ["Ga", 0.5, 0.5, 0.261], ["In", 0.75, 0.75, 0.261], ["As", 0.1151, 0.375, 0.2175], ["As", 0.385, 0.125, 0.2175], ["As", 0.1151, 0.875, 0.2175], ["As", 0.385, 0.625, 0.2175], ["As", 0.6151, 0.375, 0.2175], ["As", 0.885, 0.125, 0.2175], ["As", 0.6151, 0.875, 0.2175], ["As", 0.885, 0.625, 0.2175], ["Ga", 0.0, 0.25, 0.174], ["In", 0.25, 0.0, 0.174], ["Ga", 0.0, 0.75, 0.174], ["In", 0.25, 0.5, 0.174], ["Ga", 0.5, 0.25, 0.174], ["In", 0.75, 0.0, 0.174], ["Ga", 0.5, 0.75, 0.174], ["In", 0.75, 0.5, 0.174], ["As", 0.1151, 0.125, 0.1305], ["As", 0.385, 0.375, 0.1305], ["As", 0.1151, 0.625, 0.1305], ["As", 0.385, 0.875, 0.1305], ["As", 0.6151, 0.125, 0.1305], ["As", 0.885, 0.375, 0.1305], ["As", 0.6151, 0.625, 0.1305], ["As", 0.885, 0.875, 0.1305], ["Ga", 0.9942, 0.002, 0.0877], ["In", 0.2462, 0.2558, 0.0875], ["Ga", 0.0054, 0.4994, 0.0881], ["In", 0.2539, 0.7451, 0.0874], ["Ga", 0.5056, 0.996, 0.09], ["In", 0.7526, 0.2465, 0.0863], ["Ga", 0.5023, 0.5011, 0.0876], ["In", 0.7521, 0.7508, 0.0857], ["As", 0.135, 0.3994, 0.0433], ["As", 0.3877, 0.122, 0.0517], ["As", 0.1131, 0.8738, 0.0441], ["As", 0.3952, 0.6271, 0.0439], ["As", 0.609, 0.3724, 0.0412], ["As", 0.9012, 0.1338, 0.0416], ["As", 0.6226, 0.8861, 0.0433], ["As", 0.8894, 0.6181, 0.0404], ["Ga", 0.0215, 0.2803, 0.0011], ["In", 0.2682, 0.988, 0.0083], ["Ga", 0.056, 0.7027, 0.0094], ["In", 0.288, 0.5024, 0.9912], ["Ga", 0.4831, 0.239, 0.0024], ["In", 0.7313, 0.0434, 0.0038], ["Ga", 0.4894, 0.776, 0.0034], ["In", 0.7922, 0.4429, 0.0061], ["O", 0.9249, 0.6622, 0.5168], ["Sc", 0.5666, 0.0645, 0.5275], ["O", 0.7604, 0.4407, 0.6818], ["O", 0.3905, 0.7817, 0.9106], ["Sc", 0.5316, 0.7391, 0.8397], ["O", 0.3379, 0.3874, 0.6682], ["Sc", 0.287, 0.4455, 0.4888], ["O", 0.2595, 0.02, 0.8815], ["O", 0.1796, 0.9472, 0.5561], ["Si", 0.1379, 0.9608, 0.8968], ["O", 0.5724, 0.997, 0.5833], ["O", 0.6376, 0.3125, 0.8074], ["Si", 0.636, 0.6452, 0.7519], ["Si", 0.8492, 0.5016, 0.5976], ["O", 0.6763, 0.1923, 0.896], ["O", 0.9351, 0.7129, 0.7364], ["O", 0.8204, 0.0076, 0.8622], ["O", 0.9433, 0.4996, 0.6324], ["Sc", 0.9086, 0.1401, 0.7551], ["Sc", 0.3773, 0.4741, 0.6182], ["O", 0.1181, 0.6493, 0.8045], ["Sc", 0.1911, 0.2129, 0.7071], ["Sc", 0.8283, 0.8647, 0.7412], ["Sc", 0.8499, 0.5856, 0.7093], ["Sc", 0.8095, 0.2728, 0.5603], ["Sc", 0.276, 0.6968, 0.5871], ["Sc", 0.7449, 0.2244, 0.8394], ["Sc", 0.917, 0.3314, 0.6686], ["O", 0.1558, 0.9039, 0.7869], ["O", 0.7175, 0.6425, 0.4922], ["O", 0.3589, 0.5888, 0.9408], ["Si", 0.6297, 0.1072, 0.9285], ["Sc", 0.6868, 0.1429, 0.7027], ["Si", 0.046, 0.3806, 0.7456], ["O", 0.3844, 0.6093, 0.6621], ["O", 0.8952, 0.2494, 0.872], ["Sc", 0.5395, 0.1581, 0.6161], ["Sc", 0.7813, 0.0156, 0.5815], ["O", 0.3879, 0.8803, 0.9836], ["O", 0.4828, 0.2191, 0.5294], ["Sc", 0.3822, 0.5942, 0.7828], ["O", 0.1161, 0.7102, 0.5615], ["O", 0.9008, 0.2497, 0.6143], ["O", 0.3635, 0.8636, 0.592], ["O", 0.569, 0.4399, 0.5384], ["O", 0.9603, 0.4428, 0.7148], ["O", 0.0459, 0.2403, 0.7409], ["O", 0.9696, 0.8607, 0.5426], ["Sc", 0.9882, 0.9591, 0.8161], ["O", 0.6697, 0.0996, 0.4698], ["Sc", 0.1044, 0.6813, 0.7408], ["O", 0.9917, 0.1145, 0.8113], ["Sc", 0.8354, 0.5027, 0.5028], ["O", 0.7653, 0.3311, 0.5048], ["Sc", 0.8831, 0.1093, 0.9023], ["O", 0.1864, 0.0409, 0.7171], ["O", 0.0795, 0.457, 0.8586], ["O", 0.6007, 0.2753, 0.7349], ["O", 0.1857, 0.7683, 0.633], ["O", 0.4073, 0.9281, 0.6851], ["O", 0.5489, 0.6976, 0.962], ["O", 0.4809, 0.9769, 0.4899], ["O", 0.8237, 0.9054, 0.7993], ["O", 0.5609, 0.7373, 0.6431], ["O", 0.5322, 0.072, 0.7327], ["O", 0.737, 0.4203, 0.607], ["Sc", 0.4483, 0.3037, 0.7022], ["O", 0.6191, 0.2811, 0.6566], ["O", 0.8721, 0.1142, 0.5392], ["Si", 0.2641, 0.2235, 0.9527], ["Sc", 0.2999, 0.3394, 0.7841], ["O", 0.0136, 0.4248, 0.7882], ["Sc", 0.733, 0.3606, 0.7581], ["O", 0.7505, 0.0431, 0.9437], ["O", 0.1412, 0.8335, 0.714], ["O", 0.5975, 0.1631, 0.9745], ["O", 0.1813, 0.2619, 0.822], ["O", 0.0924, 0.8818, 0.8605], ["Sc", 0.0435, 0.161, 0.6147], ["O", 0.6983, 0.7642, 0.7476], ["O", 0.5625, 0.5032, 0.6485], ["O", 0.1114, 0.7775, 0.4865], ["O", 0.344, 0.3832, 0.5442], ["O", 0.2019, 0.9947, 0.6276], ["Sc", 0.0378, 0.0391, 0.5361], ["O", 0.6058, 0.7421, 0.5516], ["Si", 0.2821, 0.9779, 0.587], ["Sc", 0.278, 0.2157, 0.5411], ["O", 0.3096, 0.0921, 0.9599], ["Sc", 0.7697, 0.7625, 0.539], ["O", 0.278, 0.651, 0.7439], ["O", 0.5244, 0.0259, 0.9181], ["O", 0.8957, 0.3378, 0.9777], ["O", 0.0391, 0.0457, 0.9108], ["O", 0.7651, 0.8417, 0.6028], ["O", 0.6, 0.046, 0.6613], ["O", 0.667, 0.081, 0.813], ["Sc", 0.2861, 0.1832, 0.856], ["O", 0.1811, 0.3962, 0.7356], ["O", 0.7353, 0.9369, 0.5296], ["O", 0.4059, 0.2248, 0.8171], ["O", 0.0798, 0.2484, 0.663], ["O", 0.3989, 0.4506, 0.7483], ["O", 0.8878, 0.4458, 0.5566], ["O", 0.365, 0.3879, 0.4419], ["O", 0.3521, 0.0916, 0.5768], ["O", 0.3524, 0.3103, 0.9799], ["Si", 0.1211, 0.9441, 0.7421], ["Sc", 0.0861, 0.6138, 0.6364], ["Sc", 0.5403, 0.1823, 0.7838], ["O", 0.5356, 0.6334, 0.8858], ["O", 0.7865, 0.692, 0.6684], ["Si", 0.8251, 0.7356, 0.6261], ["O", 0.9669, 0.01, 0.601], ["O", 0.7306, 0.5418, 0.7527], ["O", 0.1533, 0.6385, 0.9755], ["Sc", 0.5295, 0.601, 0.5292], ["O", 0.1927, 0.6496, 0.8723], ["O", 0.8274, 0.2427, 0.7108], ["Si", 0.4677, 0.6691, 0.9244], ["O", 0.4205, 0.1532, 0.6682], ["O", 0.3383, 0.2322, 0.7385], ["Si", 0.6665, 0.4091, 0.6491], ["O", 0.556, 0.6379, 0.7913], ["O", 0.2784, 0.2591, 0.9078], ["O", 0.8434, 0.2671, 0.7904], ["O", 0.6336, 0.8713, 0.8421], ["O", 0.4758, 0.3232, 0.5984], ["Sc", 0.2825, 0.5191, 0.7043], ["O", 0.987, 0.9693, 0.7496], ["O", 0.855, 0.8865, 0.4544], ["O", 0.6878, 0.1694, 0.58], ["O", 0.1222, 0.1771, 0.5619], ["O", 0.1576, 0.54, 0.4621], ["Si", 0.0336, 0.7459, 0.5239], ["O", 0.1882, 0.8761, 0.9317], ["Sc", 0.0162, 0.3099, 0.8318], ["O", 0.9149, 0.4365, 0.4596], ["Sc", 0.2519, 0.8891, 0.6715], ["Sc", 0.3769, 0.9522, 0.9253], ["O", 0.1376, 0.2276, 0.9712], ["O", 0.4172, 0.6102, 0.5741], ["O", 0.4266, 0.5634, 0.4829], ["Sc", 0.2079, 0.7826, 0.8264], ["O", 0.7852, 0.029, 0.7286], ["O", 0.5508, 0.6265, 0.7141], ["Si", 0.4817, 0.041, 0.6891], ["Si", 0.7276, 0.9621, 0.8291], ["Sc", 0.0646, 0.8635, 0.5989], ["O", 0.2761, 0.4965, 0.818], ["O", 0.2279, 0.2719, 0.489], ["Si", 0.5202, 0.63, 0.6674], ["Sc", 0.5434, 0.8329, 0.5961], ["O", 0.1231, 0.5901, 0.6913], ["O", 0.3703, 0.7441, 0.8212], ["O", 0.0007, 0.0411, 0.4792], ["Si", 0.1579, 0.5493, 0.8381], ["O", 0.8044, 0.634, 0.5912], ["Si", 0.481, 0.3431, 0.5506], ["Sc", 0.8193, 0.0237, 0.4888], ["O", 0.9625, 0.7516, 0.6278], ["O", 0.2212, 0.5447, 0.6102], ["Sc", 0.2303, 0.7076, 0.9242]]}, "structure_after_r2scan": {"lattice_angstrom": [[11.782, 0.0, 0.0], [0.0, 11.782, 0.0], [0.0, 0.0, 33.857]], "sites_fractional": [["Ga", 0.9663, 0.9617, 0.4299], ["In", 0.2625, 0.2383, 0.4252], ["Ga", 0.0172, 0.4768, 0.4291], ["In", 0.1864, 0.7002, 0.4405], ["Ga", 0.5422, 0.0096, 0.4387], ["In", 0.7506, 0.2619, 0.4444], ["Ga", 0.4581, 0.5001, 0.4317], ["In", 0.7577, 0.7251, 0.4373], ["As", 0.1156, 0.3524, 0.3841], ["As", 0.4065, 0.1105, 0.3913], ["As", 0.1124, 0.8646, 0.3923], ["As", 0.3649, 0.6437, 0.3919], ["As", 0.6115, 0.3822, 0.3974], ["As", 0.8765, 0.1307, 0.3933], ["As", 0.6172, 0.8562, 0.3945], ["As", 0.9007, 0.6211, 0.3907], ["Ga", 0.9883, 0.2388, 0.3458], ["In", 0.251, 0.9969, 0.3499], ["Ga", 0.9989, 0.7509, 0.3462], ["In", 0.2492, 0.4986, 0.3485], ["Ga", 0.5039, 0.2544, 0.3496], ["In", 0.7453, 0.9956, 0.351], ["Ga", 0.496, 0.7519, 0.3484], ["In", 0.7505, 0.499, 0.3507], ["As", 0.1151, 0.125, 0.3045], ["As", 0.385, 0.375, 0.3045], ["As", 0.1151, 0.625, 0.3045], ["As", 0.385, 0.875, 0.3045], ["As", 0.6151, 0.125, 0.3045], ["As", 0.885, 0.375, 0.3045], ["As", 0.6151, 0.625, 0.3045], ["As", 0.885, 0.875, 0.3045], ["Ga", 0.0, 0.0, 0.261], ["In", 0.25, 0.25, 0.261], ["Ga", 0.0, 0.5, 0.261], ["In", 0.25, 0.75, 0.261], ["Ga", 0.5, 0.0, 0.261], ["In", 0.75, 0.25, 0.261], ["Ga", 0.5, 0.5, 0.261], ["In", 0.75, 0.75, 0.261], ["As", 0.1151, 0.375, 0.2175], ["As", 0.385, 0.125, 0.2175], ["As", 0.1151, 0.875, 0.2175], ["As", 0.385, 0.625, 0.2175], ["As", 0.6151, 0.375, 0.2175], ["As", 0.885, 0.125, 0.2175], ["As", 0.6151, 0.875, 0.2175], ["As", 0.885, 0.625, 0.2175], ["Ga", 0.0, 0.25, 0.174], ["In", 0.25, 0.0, 0.174], ["Ga", 0.0, 0.75, 0.174], ["In", 0.25, 0.5, 0.174], ["Ga", 0.5, 0.25, 0.174], ["In", 0.75, 0.0, 0.174], ["Ga", 0.5, 0.75, 0.174], ["In", 0.75, 0.5, 0.174], ["As", 0.1151, 0.125, 0.1305], ["As", 0.385, 0.375, 0.1305], ["As", 0.1151, 0.625, 0.1305], ["As", 0.385, 0.875, 0.1305], ["As", 0.6151, 0.125, 0.1305], ["As", 0.885, 0.375, 0.1305], ["As", 0.6151, 0.625, 0.1305], ["As", 0.885, 0.875, 0.1305], ["Ga", 0.9919, 0.0042, 0.0877], ["In", 0.2438, 0.2584, 0.0875], ["Ga", 0.0022, 0.5016, 0.0876], ["In", 0.2504, 0.7484, 0.0871], ["Ga", 0.5032, 0.9976, 0.0897], ["In", 0.7501, 0.2497, 0.0859], ["Ga", 0.4999, 0.5029, 0.087], ["In", 0.749, 0.7527, 0.0856], ["As", 0.1311, 0.401, 0.0428], ["As", 0.3851, 0.1243, 0.0513], ["As", 0.1078, 0.8762, 0.0435], ["As", 0.3914, 0.63, 0.0434], ["As", 0.6053, 0.3733, 0.0401], ["As", 0.8989, 0.1362, 0.0408], ["As", 0.6164, 0.8859, 0.0427], ["As", 0.8833, 0.6177, 0.0402], ["Ga", 0.0162, 0.284, 0.9996], ["In", 0.2633, 0.9915, 0.0083], ["Ga", 0.0469, 0.7068, 0.009], ["In", 0.2783, 0.5091, 0.991], ["Ga", 0.4798, 0.2391, 0.0011], ["In", 0.727, 0.0433, 0.0046], ["Ga", 0.4809, 0.78, 0.0017], ["In", 0.7859, 0.4452, 0.0031], ["O", 0.907, 0.6412, 0.5125], ["Sc", 0.4876, 0.0478, 0.5315], ["O", 0.7399, 0.42, 0.6875], ["O", 0.3794, 0.7843, 0.9081], ["Sc", 0.5133, 0.7355, 0.8398], ["O", 0.3007, 0.3709, 0.67], ["Sc", 0.2711, 0.4382, 0.4852], ["O", 0.2468, 0.0211, 0.8803], ["O", 0.148, 0.9203, 0.5537], ["Si", 0.122, 0.966, 0.8956], ["O", 0.5528, 0.9848, 0.5827], ["O", 0.6407, 0.3005, 0.8123], ["Si", 0.6141, 0.6487, 0.7516], ["Si", 0.8212, 0.4921, 0.5973], ["O", 0.6866, 0.1745, 0.8967], ["O", 0.9126, 0.7012, 0.7334], ["O", 0.814, 0.003, 0.8593], ["O", 0.9184, 0.493, 0.6313], ["Sc", 0.8978, 0.1211, 0.7407], ["Sc", 0.3438, 0.4605, 0.6205], ["O", 0.1057, 0.6624, 0.8027], ["Sc", 0.184, 0.2009, 0.6983], ["Sc", 0.8097, 0.8515, 0.741], ["Sc", 0.8331, 0.5684, 0.7072], ["Sc", 0.7889, 0.259, 0.5579], ["Sc", 0.2495, 0.6844, 0.5866], ["Sc", 0.7691, 0.1934, 0.8249], ["Sc", 0.9117, 0.3171, 0.6631], ["O", 0.1497, 0.9194, 0.7841], ["O", 0.7011, 0.6327, 0.4881], ["O", 0.3451, 0.594, 0.9402], ["Si", 0.624, 0.0982, 0.9285], ["Sc", 0.6764, 0.1411, 0.7063], ["Si", 0.0183, 0.3628, 0.7469], ["O", 0.3564, 0.5922, 0.6633], ["O", 0.8881, 0.2417, 0.8676], ["Sc", 0.5312, 0.1615, 0.6211], ["Sc", 0.7427, 0.0021, 0.5785], ["O", 0.3759, 0.8808, 0.9816], ["O", 0.4525, 0.2145, 0.526], ["Sc", 0.3674, 0.5967, 0.7791], ["O", 0.0896, 0.6901, 0.5603], ["O", 0.8973, 0.2516, 0.605], ["O", 0.3444, 0.8462, 0.5856], ["O", 0.5448, 0.4261, 0.5397], ["O", 0.9415, 0.4251, 0.7134], ["O", 0.0383, 0.2298, 0.7333], ["O", 0.9408, 0.8386, 0.5403], ["Sc", 0.9649, 0.9632, 0.8138], ["O", 0.6671, 0.0935, 0.4582], ["Sc", 0.0834, 0.6755, 0.7394], ["O", 0.9331, 0.1157, 0.8023], ["Sc", 0.8137, 0.4898, 0.4997], ["O", 0.7507, 0.3194, 0.5012], ["Sc", 0.8594, 0.11, 0.9023], ["O", 0.1633, 0.0293, 0.7085], ["O", 0.0628, 0.4792, 0.8545], ["O", 0.5708, 0.2808, 0.7383], ["O", 0.1592, 0.7662, 0.6304], ["O", 0.3875, 0.9258, 0.685], ["O", 0.5377, 0.7026, 0.9598], ["O", 0.4641, 0.9732, 0.4823], ["O", 0.8101, 0.8883, 0.7995], ["O", 0.5277, 0.7243, 0.6434], ["O", 0.5054, 0.0728, 0.7361], ["O", 0.7121, 0.415, 0.6115], ["Sc", 0.4222, 0.302, 0.7063], ["O", 0.5894, 0.2787, 0.6599], ["O", 0.8392, 0.0972, 0.5371], ["Si", 0.2597, 0.2274, 0.9518], ["Sc", 0.2764, 0.3406, 0.7845], ["O", 0.9535, 0.3757, 0.7884], ["Sc", 0.6952, 0.3697, 0.7622], ["O", 0.7381, 0.0246, 0.9447], ["O", 0.1295, 0.8241, 0.713], ["O", 0.5937, 0.1595, 0.9739], ["O", 0.1663, 0.2603, 0.8254], ["O", 0.0775, 0.8925, 0.8576], ["Sc", 0.0277, 0.1498, 0.6094], ["O", 0.6674, 0.7707, 0.7466], ["O", 0.5402, 0.494, 0.6538], ["O", 0.0893, 0.7628, 0.4849], ["O", 0.3163, 0.3752, 0.5414], ["O", 0.2014, 0.997, 0.6219], ["Sc", 0.0089, 0.0206, 0.5345], ["O", 0.583, 0.7252, 0.5511], ["Si", 0.2584, 0.956, 0.5798], ["Sc", 0.2517, 0.2078, 0.5348], ["O", 0.2975, 0.0936, 0.9589], ["Sc", 0.7485, 0.7443, 0.5369], ["O", 0.2567, 0.6438, 0.7412], ["O", 0.5118, 0.0282, 0.9167], ["O", 0.8897, 0.3379, 0.9755], ["O", 0.0234, 0.0514, 0.9092], ["O", 0.7316, 0.83, 0.6039], ["O", 0.578, 0.0485, 0.6652], ["O", 0.6533, 0.0629, 0.812], ["Sc", 0.2802, 0.1824, 0.8563], ["O", 0.1473, 0.4132, 0.7467], ["O", 0.7158, 0.9114, 0.5268], ["O", 0.3926, 0.226, 0.8157], ["O", 0.0728, 0.2416, 0.6552], ["O", 0.3769, 0.4439, 0.7469], ["O", 0.8515, 0.4373, 0.5554], ["O", 0.3539, 0.3856, 0.4375], ["O", 0.3266, 0.057, 0.5568], ["O", 0.3498, 0.3102, 0.9789], ["Si", 0.1074, 0.9377, 0.739], ["Sc", 0.0582, 0.6081, 0.6359], ["Sc", 0.5318, 0.177, 0.7872], ["O", 0.5187, 0.6278, 0.8849], ["O", 0.756, 0.6692, 0.6667], ["Si", 0.7944, 0.723, 0.6258], ["O", 0.9488, 0.9983, 0.5967], ["O", 0.71, 0.548, 0.7506], ["O", 0.1428, 0.6428, 0.9749], ["Sc", 0.5004, 0.5865, 0.532], ["O", 0.1851, 0.6642, 0.8702], ["O", 0.8309, 0.1901, 0.6866], ["Si", 0.4547, 0.6709, 0.9233], ["O", 0.3908, 0.1493, 0.6717], ["O", 0.301, 0.2336, 0.7392], ["Si", 0.6458, 0.403, 0.6541], ["O", 0.5406, 0.6327, 0.7922], ["O", 0.2768, 0.2621, 0.9069], ["O", 0.7819, 0.2264, 0.7634], ["O", 0.6244, 0.8589, 0.8448], ["O", 0.4409, 0.3066, 0.5978], ["Sc", 0.2492, 0.5077, 0.7054], ["O", 0.972, 0.9543, 0.7466], ["O", 0.839, 0.8802, 0.4484], ["O", 0.6691, 0.1639, 0.5844], ["O", 0.1019, 0.1576, 0.5554], ["O", 0.1426, 0.5315, 0.4585], ["Si", 0.0115, 0.7271, 0.522], ["O", 0.1728, 0.8799, 0.9299], ["Sc", 0.0139, 0.3248, 0.8393], ["O", 0.8928, 0.4243, 0.4539], ["Sc", 0.2326, 0.8916, 0.6687], ["Sc", 0.3642, 0.9545, 0.9243], ["O", 0.1315, 0.2401, 0.9679], ["O", 0.3881, 0.5921, 0.575], ["O", 0.4082, 0.5544, 0.4821], ["Sc", 0.1983, 0.7987, 0.8239], ["O", 0.7653, 0.0101, 0.7258], ["O", 0.5182, 0.6277, 0.7168], ["Si", 0.4589, 0.0404, 0.6923], ["Si", 0.716, 0.9481, 0.8293], ["Sc", 0.0321, 0.8478, 0.5963], ["O", 0.2629, 0.5056, 0.8171], ["O", 0.2124, 0.2657, 0.4829], ["Si", 0.4905, 0.6197, 0.6699], ["Sc", 0.5276, 0.8183, 0.5963], ["O", 0.0952, 0.582, 0.6902], ["O", 0.3564, 0.7487, 0.8168], ["O", 0.9743, 0.0325, 0.4778], ["Si", 0.1502, 0.5674, 0.8364], ["O", 0.78, 0.625, 0.5892], ["Si", 0.4512, 0.3334, 0.5506], ["Sc", 0.7916, 0.0078, 0.487], ["O", 0.9315, 0.742, 0.6275], ["O", 0.1935, 0.5349, 0.6112], ["Sc", 0.2183, 0.7138, 0.9238]]}, "definitions": "The barrier for holes is the channel's valence edge less the insulator's, and that for electrons is the insulator's conduction edge less the channel's. By our own rule, the glass's valence edge passes over one filled level for every 20 anions, which in oxides usually puts it 0.2 to 0.7 eV under the highest, and with nitrogen can put it further. Its conduction edge passes over up to as many empty levels that are spread over fewer than ten atoms.", "run_times": ["r²SCAN and HSE06 on the channel's crystal in our DFT code (8 atoms): 279 s on 16 vCPUs (AMD EPYC).", "melt, quench and vibrations of the glass with PET-MAD, 6 runs (106 atoms): 912 to 1,011 s each on 4 vCPUs (Intel Xeon).", "r²SCAN relaxation of the glass in our DFT code, 6 runs (106 atoms): 208 to 504 s each on 16 vCPUs (AMD EPYC, Intel Xeon).", "levels of the glass in our DFT code, once with HSE06 and twice with dielectric-dependent PBE0, 6 runs (106 atoms): 251 to 939 s each on 16 vCPUs (AMD EPYC, Intel Xeon).", "melt and quench of the insulator on the channel with PET-MAD, 10 runs (251 atoms): 614 to 1,369 s each on 16 vCPUs (AMD EPYC, Intel Xeon).", "r²SCAN relaxation of the stack in our DFT code, 10 runs (251 atoms): 253 to 1,105 s each on 16 vCPUs (AMD EPYC, Intel Xeon)."]}